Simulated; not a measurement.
{"material": "P2₁/c Pd₇Se₂(100) on P6/mmm TiB₂(0001)", "family": "joints between two conductors", "design": {"substrate": "TiB2", "film": "Pd7Se2", "fit": 1}, "method": "One abrupt interface between two stoichiometric slabs in vacuum, at 0 K, with the film strained to the substrate. Indices are on the axes of each space group's standard setting. Each crystal was relaxed beforehand in r²SCAN+rVV10 in VASP. The learned potential PET-MAD ranked its faces and endings, and with D3 chose the arrangement, and but for magnetic metals and some other magnets set the film's thinning and inner displacements and each slab's far face, which DFT holds as they are. r²SCAN+rVV10 in our DFT code (PAW, 480 eV, dipole correction) relaxed up to 6 Å on each side of the interface, and the same atoms of each slab alone, for up to three pairs of endings. The values are those of the pair with the highest work of separation less the cost of its two cuts, which is the potential's less what the bare slabs gain in DFT.", "check_against_measurements": {"summary": "The works were compared with published values for 30 pairs. The 6 pairs of solid elements, whose values rest on estimated surface energies, were 0.27 J/m² off (root mean square), but the 24 of a metal on a carbide, nitride or boride, mostly measured as liquid drops and then raised by 28% (the median by which the solid metals' calculated surface energies exceed their liquids' measured surface tensions), were 1.3 J/m² too high on average, and their differences hardly beat predicting none (1.15 against 1.26 J/m²). The work functions of 41 faces, nearly all of elements, were 0.31 eV off, and 0.11 eV too low on average. Works between other compounds, and the distance, are unchecked. About a fifth of the library was added after this comparison: most of its magnets, ordered alloys and semimetals, every crystal of over 24 atoms, and those with Pr, Nd or a noble gas.", "properties": {"work of separation": {"bar": "missed, with an error in a change of 1.18 J/m², against a bar of 0.45 and 1.44 for predicting no change", "least_change_taken_as_resolved": "1.45 J/m²"}, "contact potential": {"bar": "missed, with an error in a change of 0.41 eV, against a bar of 0.30 and 0.82 for predicting no change", "least_change_taken_as_resolved": "0.45 eV"}}}, "warnings": ["Nothing tests how far the two crystals would react in time, or whether this interface could be grown. Other faces, endings or oxygen contents can give very different values."], "caution": "Some of these results are doubtful; see the notes after them.", "substrate": {"formula": "TiB2", "space_group": "P6/mmm", "lattice_lengths_A": [3.026, 3.026, 3.219], "face": "(0001)", "cells_in_the_ending": 1, "outer_planes_before_relaxing": "Ti, B₂ at 1.6 Å", "on_the_relaxed_bare_face": "each element's outermost atom lies at a depth of 0.0 Å for Ti and 1.5 Å for B", "bare_work_function_eV": 4.88}, "film": {"formula": "Pd7Se2", "space_group": "P2_1/c", "lattice_lengths_A": [5.568, 5.364, 9.458], "face": "(100)", "cells_in_the_ending": 1, "outer_planes_before_relaxing": "Pd₂, Pd₂ at 0.3 Å, Pd₂Se₂ at 1.4 Å, Pd₂ at 2.5 Å", "on_the_relaxed_bare_face": "each element's outermost atom lies at a depth of 0.0 Å for Se and 0.6 Å for Pd", "note": "The lattice lengths are the unstrained crystal's, and the bare levels the strained film's.", "bare_work_function_eV": 5.03}, "fit": "1 cell of Pd₇Se₂(100) on 6 of TiB₂(0001), with [010] along [1-100], in 47.6 Å² and 126 atoms; the film is strained by −2.3% and −4.0% in the plane and +5.1% along its normal", "values": {"work_of_separation_J_per_m2": 4.55, "shortest_distance_across_A": 2.43, "contact_potential_eV": 0.15}, "standard_errors": {"work_of_separation_J_per_m2": 0.16, "contact_potential_eV": 0.05, "shortest_distance_across_A": 0.05}, "definitions": {"work_of_separation_J_per_m2": "The energy to part the interface into two relaxed slabs, with the film still strained.", "shortest_distance_across_A": "The shortest distance between an atom of the substrate and one of the film.", "contact_potential_eV": "The film's work function less the substrate's, on the bare faces that join.", "standard_errors": "Rough allowances for tied endings, a field in a slab, charge in r²SCAN's bands or a semimetal's gap on the k-mesh. They aren't statistical, and leave out the method's own error."}, "search": ["the learned potential PET-MAD, with D3's dispersion, relaxed 48 placings of 6 pairs of endings, and has a work of separation of 4.83 J/m² for this one", "TiB₂ ends, before relaxing and in one cell of its face, in Ti, B₂ at 1.6 Å", "Pd₇Se₂ ends, before relaxing and in one cell of its face, in Pd₂, Pd₂ at 0.3 Å, Pd₂Se₂ at 1.4 Å, Pd₂ at 2.5 Å"], "other_endings": ["in the same DFT with Pd₇Se₂ ending in Pd₂Se₂, Pd₂ at 1.2 Å, Pd₂ at 1.6 Å, Pd₂ at 2.0 Å, which ranks 0.39 J/m² behind: contact potential +0.06 eV and work of separation 4.24 J/m², with a bare work function of 4.94 eV for Pd₇Se₂ and Se–Ti nearest across (its joined cell's furthest atom, of Pd, moved 1.20 Å)", "in the same DFT with Pd₇Se₂ ending in Pd₂, Pd₂Se₂ at 1.0 Å, Pd₂ at 2.2 Å, Pd₂ at 2.6 Å, which ranks 0.59 J/m² behind: contact potential +0.22 eV and work of separation 4.21 J/m², with a bare work function of 5.10 eV for Pd₇Se₂ and Pd–Ti nearest across (its joined cell's furthest atom, of Se, moved 1.66 Å; less sure, for a rearranged joined cell and a rearranged bare slab)", "another pair of endings ties with the first, in this ranking or in the potential's alone, so its values could have come first"], "bonding": "shortest distance across 2.43 Å (Pd–Ti, the film's atom first); contacts within 1.17 times their covalent radii and 0.7 Å of both atoms' shortest: Pd–Ti 37.8 per nm² at 2.43–3.08 Å, Se–Ti 2.1 per nm² at 3.14 Å", "structure": {"cell_A": [[0.0, 5.242, 0.0], [-9.079, 0.0, 0.0], [0.0, 0.0, 43.2]], "symbols": "B B Ti B B Ti B B Ti B B Ti B B Ti B B Ti B B Ti B B Ti B B Ti B B Ti B B Ti B B Ti B B Ti B B Ti B B Ti B B Ti B B Ti B B Ti B B Ti B B Ti B B Ti B B Ti B B Ti B B Ti Pd Pd Se Se Pd Pd Pd Pd Pd Pd Se Se Pd Pd Pd Pd Pd Pd Pd Pd Se Se Pd Pd Pd Pd Pd Pd Se Se Pd Pd Pd Pd Pd Pd Pd Pd Se Se Pd Pd Pd Pd Pd Pd Se Se Pd Pd Pd Pd Pd Pd", "substrate_atoms": 72, "positions_from_the_learned_potential_A": [[-6.05, 1.74, 7.02], [-4.54, 0.87, 7.02], [-6.05, 5.24, 8.51], [-6.05, 1.75, 10.15], [-4.54, 0.87, 10.15], [-6.05, 0.0, 11.75], [-6.05, 1.75, 13.36], [-4.54, 0.87, 13.36], [-6.05, 5.24, 14.96], [-6.05, 1.74, 16.58], [-4.54, 0.87, 16.57], [-6.06, 5.21, 18.09], [-7.57, 4.37, 7.02], [-6.06, 3.49, 7.02], [-7.57, 2.62, 8.51], [-7.57, 4.37, 10.15], [-6.05, 3.49, 10.15], [-7.57, 2.62, 11.75], [-7.57, 4.37, 13.36], [-6.05, 3.49, 13.36], [-7.56, 2.62, 14.96], [-7.57, 4.37, 16.56], [-6.05, 3.48, 16.56], [-7.58, 2.61, 18.12], [-3.03, 1.74, 7.02], [-1.52, 0.87, 7.02], [-3.03, 5.24, 8.51], [-3.03, 1.75, 10.15], [-1.51, 0.87, 10.15], [-3.03, 0.0, 11.75], [-3.03, 1.75, 13.36], [-1.51, 0.87, 13.36], [-3.03, 5.24, 14.96], [-3.03, 1.75, 16.58], [-1.51, 0.88, 16.54], [-3.01, 5.22, 18.09], [-4.54, 4.37, 7.02], [-3.03, 3.49, 7.02], [-4.54, 2.62, 8.51], [-4.54, 4.37, 10.15], [-3.03, 3.49, 10.15], [-4.54, 2.62, 11.75], [-4.54, 4.37, 13.36], [-3.03, 3.49, 13.36], [-4.54, 2.62, 14.96], [-4.54, 4.35, 16.57], [-3.03, 3.49, 16.56], [-4.53, 2.61, 18.22], [-0.0, 1.74, 7.02], [-7.57, 0.87, 7.02], [-0.0, 5.24, 8.51], [-0.0, 1.75, 10.15], [-7.57, 0.87, 10.15], [0.0, 0.0, 11.75], [-0.0, 1.75, 13.36], [-7.57, 0.87, 13.36], [-9.08, 0.0, 14.95], [-0.0, 1.76, 16.56], [-7.56, 0.88, 16.54], [-0.0, 0.05, 18.1], [-1.51, 4.37, 7.02], [-0.0, 3.49, 7.02], [-1.51, 2.62, 8.51], [-1.51, 4.37, 10.15], [-0.0, 3.49, 10.15], [-1.51, 2.62, 11.75], [-1.51, 4.37, 13.36], [-0.0, 3.49, 13.36], [-1.52, 2.62, 14.96], [-1.51, 4.37, 16.56], [-9.08, 3.51, 16.54], [-1.49, 2.64, 18.12], [-3.25, 3.41, 35.99], [-7.8, 0.8, 35.98], [-5.68, 4.71, 36.18], [-1.13, 4.74, 36.18], [-0.81, 2.66, 34.93], [-5.35, 1.55, 34.94], [-7.27, 3.45, 34.76], [-2.73, 0.76, 34.78], [-4.74, 4.2, 33.93], [-0.2, 0.01, 33.91], [-8.36, 2.1, 33.02], [-3.82, 2.11, 33.04], [-2.22, 3.93, 32.78], [-6.75, 0.27, 32.78], [-1.53, 1.39, 31.78], [-6.06, 2.82, 31.77], [-4.23, 0.29, 31.43], [-8.79, 3.92, 31.42], [-3.6, 2.95, 30.45], [-8.15, 1.25, 30.45], [-6.36, 4.8, 30.33], [-1.84, 4.66, 30.32], [-1.13, 2.64, 29.13], [-5.67, 1.58, 29.14], [-7.58, 3.43, 28.72], [-3.04, 0.81, 28.72], [-4.96, 4.22, 28.3], [-0.42, 0.04, 28.3], [-8.8, 2.05, 27.11], [-4.24, 2.2, 27.12], [-2.48, 3.91, 26.99], [-7.01, 0.36, 26.99], [-1.88, 1.37, 25.97], [-6.4, 2.9, 25.99], [-4.55, 0.25, 25.63], [-0.03, 3.96, 25.61], [-3.92, 2.87, 24.67], [-8.44, 1.32, 24.66], [-6.71, 4.87, 24.51], [-2.26, 4.65, 24.5], [-1.42, 2.65, 23.34], [-5.93, 1.56, 23.19], [-7.77, 3.47, 22.86], [-3.25, 0.82, 22.76], [-5.16, 4.24, 22.66], [-0.7, 5.16, 22.63], [-9.01, 1.89, 21.53], [-4.42, 2.38, 21.3], [-2.57, 3.63, 20.35], [-7.21, 0.84, 20.29], [-1.79, 0.99, 20.19], [-6.36, 3.45, 20.25], [-4.54, 0.26, 20.18], [-9.01, 3.96, 20.2]], "relaxed_positions_A": [[-6.05, 1.74, 7.02], [-4.54, 0.87, 7.02], [-6.05, 5.24, 8.51], [-6.05, 1.75, 10.15], [-4.54, 0.87, 10.15], [-6.05, 0.0, 11.75], [-6.05, 1.75, 13.36], [-4.54, 0.87, 13.36], [-6.05, 5.24, 14.97], [-6.05, 1.74, 16.6], [-4.54, 0.87, 16.59], [-6.07, 5.22, 18.11], [-7.57, 4.37, 7.02], [-6.06, 3.49, 7.02], [-7.57, 2.62, 8.51], [-7.57, 4.37, 10.15], [-6.05, 3.49, 10.15], [-7.57, 2.62, 11.75], [-7.57, 4.37, 13.36], [-6.05, 3.49, 13.36], [-7.56, 2.62, 14.97], [-7.57, 4.37, 16.58], [-6.05, 3.48, 16.58], [-7.57, 2.62, 18.15], [-3.03, 1.74, 7.02], [-1.52, 0.87, 7.02], [-3.03, 5.24, 8.51], [-3.03, 1.75, 10.15], [-1.51, 0.87, 10.15], [-3.03, 0.0, 11.75], [-3.03, 1.75, 13.36], [-1.51, 0.87, 13.36], [-3.03, 5.24, 14.97], [-3.03, 1.75, 16.6], [-1.51, 0.88, 16.56], [-3.01, 5.23, 18.11], [-4.54, 4.37, 7.02], [-3.03, 3.49, 7.02], [-4.54, 2.62, 8.51], [-4.54, 4.37, 10.15], [-3.03, 3.49, 10.15], [-4.54, 2.62, 11.75], [-4.54, 4.37, 13.36], [-3.03, 3.49, 13.36], [-4.54, 2.62, 14.98], [-4.54, 4.36, 16.59], [-3.03, 3.49, 16.58], [-4.53, 2.61, 18.22], [-0.0, 1.74, 7.02], [-7.57, 0.87, 7.02], [-0.0, 5.24, 8.51], [-0.0, 1.75, 10.15], [-7.57, 0.87, 10.15], [0.0, 0.0, 11.75], [0.0, 1.75, 13.36], [-7.57, 0.87, 13.36], [-9.08, 0.0, 14.97], [-0.0, 1.76, 16.58], [-7.56, 0.88, 16.57], [-0.01, 0.03, 18.11], [-1.51, 4.37, 7.02], [-0.0, 3.49, 7.02], [-1.51, 2.62, 8.51], [-1.51, 4.37, 10.15], [-0.0, 3.49, 10.15], [-1.51, 2.62, 11.75], [-1.51, 4.37, 13.36], [0.0, 3.49, 13.36], [-1.51, 2.62, 14.97], [-1.51, 4.37, 16.57], [-9.08, 3.5, 16.57], [-1.51, 2.64, 18.15], [-3.25, 3.42, 36.04], [-7.8, 0.81, 36.03], [-5.68, 4.72, 36.23], [-1.13, 4.75, 36.23], [-0.81, 2.67, 34.98], [-5.35, 1.56, 34.99], [-7.27, 3.46, 34.81], [-2.73, 0.77, 34.82], [-4.74, 4.21, 33.98], [-0.2, 0.02, 33.96], [-8.37, 2.11, 33.07], [-3.82, 2.12, 33.09], [-2.22, 3.95, 32.83], [-6.75, 0.29, 32.83], [-1.53, 1.4, 31.82], [-6.06, 2.83, 31.82], [-4.23, 0.3, 31.48], [-8.79, 3.93, 31.47], [-3.6, 2.96, 30.5], [-8.15, 1.26, 30.5], [-6.36, 4.81, 30.38], [-1.84, 4.67, 30.37], [-1.13, 2.65, 29.18], [-5.67, 1.59, 29.19], [-7.58, 3.44, 28.77], [-3.04, 0.82, 28.77], [-4.96, 4.23, 28.35], [-0.42, 0.05, 28.35], [-8.8, 2.06, 27.16], [-4.24, 2.22, 27.17], [-2.48, 3.92, 27.04], [-7.01, 0.37, 27.04], [-1.88, 1.38, 26.02], [-6.4, 2.91, 26.04], [-4.55, 0.26, 25.68], [-0.03, 3.97, 25.66], [-3.93, 2.88, 24.7], [-8.45, 1.33, 24.69], [-6.73, 4.87, 24.56], [-2.27, 4.67, 24.54], [-1.42, 2.67, 23.4], [-5.94, 1.57, 23.28], [-7.76, 3.48, 22.88], [-3.25, 0.84, 22.79], [-5.14, 4.25, 22.7], [-0.68, 5.18, 22.67], [-9.02, 1.91, 21.56], [-4.47, 2.38, 21.35], [-2.6, 3.58, 20.33], [-7.18, 0.86, 20.29], [-1.83, 0.96, 20.2], [-6.39, 3.47, 20.25], [-4.53, 0.25, 20.18], [-9.03, 4.0, 20.18]], "largest_force_eV_per_A": 0.075}, "notes_on_the_results": {"warnings": ["Alone, the slab of Pd₇Se₂ has rearranged, moving an atom of Se by 1.8 Å. Its bare levels are that slab's, and the work is measured against it."]}, "run_times": ["structure search with the learned potential PET-MAD and D3 (126 atoms): 285 s on 16 vCPUs (AMD EPYC).", "r²SCAN+rVV10 relaxation of a slab in our DFT code, 7 runs (54 to 126 atoms): 72 to 820 s each on 16 vCPUs (Intel Xeon).", "r²SCAN+rVV10 single point of a slab in our DFT code, 7 runs (54 to 126 atoms): 85 to 291 s each on 16 vCPUs (Intel Xeon)."]}